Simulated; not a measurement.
{"formula": "RhSn4", "space_group": "I4_1/acd", "property": "optical response and colour of a metal", "method": {"name": "r²SCAN", "program": "dft", "known_error": "In our tests on 21 metals, its reflectance near 633 nm missed the measured one by 4 percentage points in the median, but by 19 to 28 in copper, TiN and AuAl₂, and in an earlier test by 38 in VN."}, "notes": ["The spectrum is that of independent particles, without local fields or spin–orbit coupling. The free electrons' damping isn't calculated, but taken as 0.1 eV. The transitions between bands are smeared by 0.1 eV, and their lifetimes, which would smooth peaks and dips, are left out.", "A reflectance is a flat surface's at normal incidence, and the colour is that of its mirror reflection in daylight. They and ε are means over polarisations. The film is free-standing and has that mean ε, and the sunlight is AM1.5G. The sphere is far smaller than the wavelength, and a value for a range is a mean over photon energy.", "The lowest plasmon is taken as the first energy at which ε₁ rises through zero with an ε₂ under 2, or under 5 if that zero is sharp. The strongest peak of energy loss can lie far higher. Over 8 eV ε₁ often grazes zero, so the plasmon can be many eV wide, and another zero could have counted. Its energy hasn't been tested against measurement.", "The remaining notes are on the crystal's structure and ground state.", "A real form can lie above another if it is made at high pressure or temperature. DFT can also misrank two forms, as r²SCAN puts rutile above anatase, and hcp Co above bcc.", "r²SCAN puts grey tin, the reference for Sn, about 0.1 eV per atom too far below white tin, the metal (against the real difference in Mehl et al., arXiv:2010.07168). So a metal's formation energy can be about 0.1 eV too high for each Sn atom, as our fit to measured intermetallics also finds, with a wide scatter. That changes its energy above the hull only where elemental Sn is a competing phase."], "caution": "The crystal's structure or ground state is in some doubt; see the notes after the results.", "values": {"unscreened_plasma_energy_of_free_electrons_eV": 3.93, "least_unscreened_plasma_energy_over_polarisations_eV": 3.79, "polarisation_of_plasmon_and_onset": "none, as they are those of the mean ε", "lowest_plasmon_eV": 14.76, "interband_onset_eV": null, "reflectance_percent": {"450 nm": 64, "550 nm": 62, "633 nm": 61, "650 nm": 62}, "permittivity_at_633_nm": {"ε1": -1.7, "ε2": 32}, "interband_ε2": {"0.5 eV": 73, "0.75 eV": 62, "1 eV": 43, "1.25 eV": 38, "1.5 eV": 34, "2 eV": 31, "3 eV": 19, "5 eV": 7.1}, "plasmonic_quality_−ε1/ε2_at_633_nm": 0.05, "colour_CIELAB": {"L*": 83, "a*": 0, "b*": -1, "C*": 1}, "sunlight_absorbed_by_an_opaque_piece_percent": 36, "daylight_through_a_10_nm_film_percent": 14, "width_of_hyperbolic_range_eV": 0.0, "absorption_of_a_small_sphere_in_water_um2_per_um3": {"400 to 700 nm": 10, "700 to 1350 nm": 3.8}, "mean_interband_ε2_from_800_to_2500_nm": 48}, "structure": {"origin_choice": 2, "cell": {"a": 6.326, "c": 23.205}, "sites": [["Rh", "8b", 0, 0.25, 0.125], ["Sn", "32g", 0.1793, 0.0716, 0.4383]], "relaxed_in": "r²SCAN", "starting_structure": "a calculated one from the Materials Project"}, "ground_state": {"method": "r²SCAN", "program": "dft", "energy_above_hull_meV_per_atom": 39, "magnetic_order": "none"}, "notes_on_the_results": {"notes": ["The free electrons' plasma energy is 3.93 eV (4.0 across c and 3.8 along c). The mean ε₁ first rises through zero at 1.37 eV, but with an ε₂ of 36 that is too damped to count as a plasmon. The lowest zero that is sharp, or has little loss, is the plasmon at 14.76 eV.", "The mean ε₂ of the transitions between bands is already over 1 at 0.3 eV, the lowest energy that is looked at, so no onset is given. A clear window, in which it stays under 1 just above the plasmon, is looked for only where the plasmon lies under 5 eV.", "At 633 nm, depending on the polarisation, it reflects 60% across c and 65% along c, a contrast of 5 points.", "The absorption of a small sphere of it in water has no strong, clear peak between 0.5 and 5 eV, but rises to 61 μm² per μm³ by 5 eV. The sphere's plasmon needs ε₁ near −3.5 and a small ε₂.", "From 0.93 eV to 1.62 eV, ε₁ is negative for one polarisation and positive for another, and that is the widest of several such stretches. But to count as hyperbolic it has to be larger in size than ε₂ in both, and no such range is 0.05 eV wide. Within that stretch it comes nearest at 1.07 eV, where ε is −9.1 + 44i across c and 7.5 + 36i along c.", "The remaining notes are on the crystal's structure and ground state.", "Another structure of this formula, one from the Materials Project in space group P3_121, lies 14 meV per atom below the crystal."]}, "run_times": {"this_property": ["r²SCAN single point with independent-particle optics (20 atoms, 147 k-points, 150 empty bands): 56 min on 4 vCPUs (AMD EPYC)."]}}